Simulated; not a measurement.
{"formula": "LaRuIn5", "space_group": "P4/mmm", "property": "Mössbauer parameters", "of": {"nucleus": "99Ru"}, "method": {"name": "r²SCAN", "program": "dft", "known_error": "In our tests its isomer shifts missed 11 measured ones by 0.06 mm/s on average, of a range of 1.9."}, "notes": ["The parameters are for atoms at rest. Velocities are for the γ ray of 89.4 keV. The coupling is eQVzz, for the excited level's tabulated quadrupole moment Q of +231 mb (Stone, IAEA, INDC(NDS)-0833, 2021).", "The isomer shift is against Ru metal, from the density at the nucleus by a straight line that is fitted to the measured shifts of 11 sites. Four of those are complex ions, which we calculated in salts of our own choice. We haven't compared this nucleus's calculated couplings with measured ones.", "Spin–orbit coupling is left out, which can move the gradients at and beside In. In our tests it moved some heavy elements' by next to nothing, and Bi's in Bi₂Se₃ by over half."], "caution": "Some of these results are doubtful; see the notes after them.", "values": {"sites": {"Ru": {"isomer_shift_mm_per_s": -0.59, "quadrupole_coupling_mm_per_s": -0.01}}}, "structure": {"cell": {"a": 4.7, "c": 7.691}, "sites": [["La", "1a", 0, 0, 0], ["Ru", "1b", 0, 0, 0.5], ["In", "1c", 0.5, 0.5, 0], ["In", "4i", 0, 0.5, 0.3103]], "relaxed_in": "r²SCAN", "starting_structure": "a calculated one from the Open Quantum Materials Database"}, "ground_state": {"method": "r²SCAN", "program": "dft", "energy_above_hull_meV_per_atom": 3, "magnetic_order": "none"}, "notes_on_the_results": {"notes": ["At Ru, a coarser mesh of k-points changes the quadrupole coupling by 0.01 mm/s.", "So its gradient, in 10²¹ V/m², isn't given as a value: Vzz = −0.066 along c and η = 0.", "By Löwdin's projections, Ru's d orbitals hold 7.65 electrons, and dxy + dx²−y² − (dxz + dyz)/2 − dz² is +0.03, with z along the axis of Vzz. These counts move charge from anions to cations, so they compare only between sites with like neighbours, and to about 0.03 electron. A positive imbalance makes Vzz more positive, but uneven p orbitals, which aren't counted, often outweigh it."]}, "run_times": {"this_property": ["r²SCAN single point with electric field gradients (7 atoms, 2,268 k-points): 13 s on 16 vCPUs (AMD EPYC).", "r²SCAN single point with electric field gradients (7 atoms, 1,210 k-points): 22 s on 4 vCPUs (AMD EPYC).", "r²SCAN single point (7 atoms, 512 k-points): 21 s on 4 vCPUs (AMD EPYC).", "Together these used 6.3 vCPU-minutes."]}}